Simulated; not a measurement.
{"formula": "GaSe2", "space_group": "P-1", "property": "phonon spectrum", "method": {"name": "harmonic phonons by finite displacements in r²SCAN+rVV10", "program": "Our DFT code for the forces and phonopy 4.13 for the interpolation, with our own scripts for the force constants and sums", "known_error": "In our tests of r²SCAN, 11 of 136 crystals with a measured structure had an imaginary mode, and in 7 crystals whose lowest mode was at 20i to 73i cm⁻¹, VASP's lay within 9 cm⁻¹ of it."}, "notes": ["The force constants are from frozen waves at 8 distinct wavevectors, on a superlattice that is at least 7 Å across.", "The LO–TO splitting is from Born charges and ε∞ found by perturbation theory in our DFT code with r²SCAN.", "The zone's boundary is listed only where a wave doubles the cell.", "The dispersion's lines are in the reciprocal axes of the conventional cell, and run from Γ up to the wave that doubles the primitive cell. A point with * is interpolated, which is least sure for the lowest branches, and can make a real mode imaginary. At ζ = 0 the longitudinal modes have their shift for that direction. On a superlattice under 10 Å across, a low mode with * can be off by half or more, as one was in our test of HfVGe.", "A negative frequency is an imaginary one.", "Wavevectors q are in the reciprocal axes of the conventional cell."], "caution": "Some of these results are doubtful; see the notes after them.", "structure": {"cell": {"a": 3.874, "b": 5.963, "c": 7.444, "alpha": 112.6, "beta": 100.64, "gamma": 91.3}, "sites": [["Ga", "2i", 0.1842, 0.3622, 0.3104], ["Se", "2i", 0.0975, 0.3033, 0.9743], ["Se", "2i", 0.2774, 0.7881, 0.5628]], "relaxed_in": "r²SCAN+rVV10", "starting_structure": "a calculated one from the Alexandria database"}, "values": {"has_imaginary_modes": true, "most_imaginary_frequency_cm-1": -13, "most_imaginary_at": "q = (0, 1/2, 1/2)", "highest_frequency_cm-1": 312, "optical_frequencies_at_gamma_cm-1": [37, 77, 80, 86, 93, 119, 167, 188, 195, 201, 205, 242, 263, 281, 312], "frequencies_at_zone_boundary_cm-1": {"q = (0, 1/2, 1/2)": [-13, 31, 38, 43, 78, 83, 85, 90, 112, 171, 181, 195, 200, 201, 254, 262, 292, 300], "q = (0, 0, 1/2)": [22, 27, 43, 44, 69, 80, 87, 93, 115, 173, 184, 195, 197, 205, 255, 263, 301, 309], "q = (0, 1/2, 0)": [24, 35, 44, 49, 70, 78, 83, 90, 117, 167, 189, 196, 200, 201, 250, 261, 280, 306], "q = (1/2, 1/2, 1/2)": [45, 58, 65, 70, 85, 89, 98, 122, 133, 172, 173, 202, 208, 238, 240, 257, 282, 285], "q = (1/2, 0, 0)": [48, 66, 73, 77, 81, 97, 105, 120, 123, 171, 175, 199, 200, 239, 243, 260, 276, 296], "q = (1/2, 1/2, 0)": [50, 52, 64, 83, 84, 96, 97, 122, 122, 172, 175, 202, 205, 236, 241, 258, 278, 288], "q = (1/2, 0, 1/2)": [58, 64, 68, 79, 85, 93, 95, 122, 134, 172, 174, 196, 203, 241, 242, 260, 278, 292]}, "dispersion_cm-1": {"(ζ, 0, 0)": {"ζ = 0": [0, 0, 0, 41, 77, 80, 86, 93, 119, 167, 188, 201, 205, 236, 243, 263, 282, 312], "ζ = 1/8*": [7, 21, 34, 54, 74, 85, 87, 102, 119, 166, 186, 199, 205, 238, 245, 262, 280, 309], "ζ = 1/4*": [26, 39, 53, 68, 86, 87, 94, 114, 122, 165, 180, 196, 204, 242, 246, 262, 276, 303], "ζ = 3/8*": [47, 50, 66, 75, 85, 95, 106, 116, 126, 169, 176, 196, 203, 240, 245, 261, 275, 298], "ζ = 1/2": [48, 66, 73, 77, 81, 97, 105, 120, 123, 171, 175, 199, 200, 239, 243, 260, 276, 296]}, "(0, ζ, 0)": {"ζ = 0": [0, 0, 0, 38, 80, 80, 86, 93, 119, 168, 188, 195, 201, 205, 251, 263, 281, 312], "ζ = 1/8*": [10, 13, 17, 38, 76, 83, 86, 93, 119, 168, 188, 195, 200, 205, 251, 262, 281, 311], "ζ = 1/4*": [19, 24, 33, 39, 72, 82, 86, 92, 118, 167, 188, 196, 199, 204, 251, 262, 281, 309], "ζ = 3/8*": [23, 32, 42, 45, 70, 79, 85, 90, 117, 167, 188, 196, 199, 203, 250, 261, 280, 307], "ζ = 1/2": [24, 35, 44, 49, 70, 78, 83, 90, 117, 167, 189, 196, 200, 201, 250, 261, 280, 306]}, "(0, 0, ζ)": {"ζ = 0": [0, 0, 0, 38, 78, 80, 86, 93, 119, 172, 188, 195, 201, 205, 251, 263, 299, 312], "ζ = 1/8*": [5, 13, 19, 37, 74, 82, 87, 93, 118, 172, 188, 195, 200, 205, 252, 263, 299, 311], "ζ = 1/4*": [11, 25, 34, 36, 68, 83, 87, 94, 117, 172, 187, 195, 199, 205, 253, 263, 300, 311], "ζ = 3/8*": [18, 30, 36, 45, 67, 82, 86, 93, 116, 172, 185, 195, 198, 205, 254, 263, 300, 310], "ζ = 1/2": [22, 27, 43, 44, 69, 80, 87, 93, 115, 173, 184, 195, 197, 205, 255, 263, 301, 309]}}, "density_of_states": {"bin_width_cm-1": 20, "percent_of_modes": [1, 6, 9, 10, 14, 7, 4, 0, 9, 8, 7, 3, 8, 6, 6, 2], "percent_imaginary": 0.2}, "mean_frequency_cm-1": null, "zero_point_energy_meV_per_atom": null, "vibrational_entropy_J_per_K_mol_atoms": null, "isochoric_heat_capacity_J_per_K_mol_atoms": null}, "ground_state": {"method": "r²SCAN+rVV10", "program": "our DFT code", "energy_above_hull_meV_per_atom": 98, "magnetic_order": "none"}, "notes_on_the_results": {"notes": ["There are imaginary modes at 1 of the 8 wavevectors that were calculated. The lowest calculated mode is 13i cm⁻¹ at q = (0, 1/2, 1/2). It has 87% of its kinetic energy on Se and 13% on Ga. Se moves furthest. So the crystal would probably distort at 0 K, unless zero-point motion prevents it. Heat can make such a structure stable, which harmonic phonons can't show.", "The optical frequencies at Γ are without the shift of the longitudinal modes, which takes none above the highest.", "The sums over the modes don't count as values, since they need every mode to be real. With every imaginary mode, which is 0.2% of all, taken as a real one of the same size, the sums over the zone give a mean frequency of 152 cm⁻¹, a zero-point energy of 28.4 meV per atom, and at 298 K an entropy of 38.5 and a heat capacity of 23.6 J/(K·mol of atoms). The lowest gap in the spectrum runs from 141 to 163 cm⁻¹.", "The remaining notes are on the crystal's structure and ground state.", "At its size, the gap in r²SCAN+rVV10 is typically 20 to 40% too narrow, by our tests, and can be under half the real one."]}, "run_times": {"this_property": ["Our DFT code, r²SCAN+rVV10 single point, 82 runs: from 11 s (6 atoms, 432 k-points) to 52 s (12 atoms, 216 k-points) on 16 vCPUs, summing to 36 min.", "Our DFT code, r²SCAN DFPT permittivity and Born charges with their ground state (6 atoms, 160 k-points, further k-points of its own for the field's response): 83 s on 16 vCPUs (AMD EPYC).", "phonopy, phonon spectrum and thermal properties from given force constants (6 atoms): 2 s on 4 vCPUs (AMD EPYC).", "phonopy, phonon density of states from given force constants (6 atoms): 2 s on 4 vCPUs (AMD EPYC).", "phonopy, phonon dispersion from given force constants (6 atoms): 1 s on 4 vCPUs (AMD EPYC).", "Together these used 10 vCPU-hours."]}}